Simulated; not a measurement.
{"formula": "Na3Sr2EuBiP2", "space_group": "Amm2", "property": "magnetic ground state among collinear orders", "method": {"name": "r²SCAN+rVV10", "program": "dft", "known_error": "On compounds whose moments are Eu's in our tests, it told rightly whether a magnet has a net moment or is an antiferromagnet in 40 of 65, gave a net moment to 25 of the 51 antiferromagnets, and gave moments to all 6 that have no magnetic order. Its competing phases and elements may have used any of our builds. Put on one zero, their energies agreed within 0.13 meV per atom in nine of ten, but about one magnetic run in fifty ended in another state."}, "notes": ["The moments are spins alone, and a site's is that within a sphere whose radius is about 0.4 of its atom's shortest bond.", "The values with spin–orbit coupling rest on a further run, with no atom moved and the spins started along c. All the others leave it out.", "r²SCAN can make the volume of a compound of divalent Eu 5% too small.", "r²SCAN puts europium's filled 4f states too high, so the real gap may be much wider than r²SCAN's.", "With spin–orbit coupling a gap in r²SCAN+rVV10 is usually too narrow, so it needn't be nearer the real one than the gap without."], "caution": "Some of these results are doubtful; see the notes after them.", "structure": {"cell": {"a": 4.609, "b": 13.453, "c": 7.825}, "sites": [["Na", "2a", 0, 0, 0], ["Na", "4d", 0, 0.1288, 0.3869], ["Sr", "4e", 0.5, 0.2172, 0.0388], ["Eu", "2b", 0.5, 0, 0.6894], ["Bi", "2b", 0.5, 0, 0.2611], ["P", "4d", 0, 0.1645, 0.7561]], "relaxed_in": "r²SCAN+rVV10", "starting_structure": "a calculated one from the Open Quantum Materials Database"}, "values": {"magnetic_order": "ferromagnetic", "kind_of_order_is_decided_in_this_method": false, "net_moment_μB_per_formula_unit": 7.0, "magnetisation_T": 0.34, "site_moments_μB": {"Eu": 6.92, "P": -0.04}, "with_spin_orbit": {"sizes_of_spin_moments_μB": {"Eu": 6.89}, "net_spin_moment_μB_per_formula_unit": 6.98}, "without_it_on_the_same_k_points": {"sizes_of_spin_moments_μB": {"Eu": 6.92}, "net_spin_moment_μB_per_formula_unit": 7.0}, "list_of_orders": [{"order": "parallel spins", "energy_meV_per_magnetic_atom": 0}, {"order": "spins opposed in none of the Eu–Eu pairs at 4.61 Å and half at 7.78 Å", "energy_meV_per_magnetic_atom": 0.1}, {"order": "spins opposed in none of the Eu–Eu pairs at 4.61 Å and all at 7.78 Å", "energy_meV_per_magnetic_atom": 0.7}, {"order": "spins opposed in all of the Eu–Eu pairs at 4.61 Å and half at 7.78 Å", "energy_meV_per_magnetic_atom": 4.1}]}, "ground_state": {"method": "r²SCAN+rVV10", "program": "dft", "energy_above_hull_meV_per_atom": 58}, "notes_on_the_results": {"notes": ["By their coarse meshes of k-points, the list's energies can be several meV off.", "The magnetic order is undecided, since the lowest states are too close to rank with confidence. One of them has opposed spins and no net moment, and the values are for another.", "This is the lowest state found from seven collinear starts. The list's distances and energies, per Eu, are from rougher runs with fewer k-points, on the structure relaxed from parallel spins. With the full k-points, and relaxed only where that promised a gain, the best other state lies 0.1 meV per Eu higher. The gap depends on the order: in r²SCAN+rVV10 and on the same k-points, another state, with opposed spins and no net moment, has a gap that is 0.11 eV wider. The list leaves out further states, from +4.6 up."]}}